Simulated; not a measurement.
{"material": "amorphous N₅₅Si₄₀H₅ at 2.577 g/cm³", "nominal_atomic_percent": {"H": 5.0, "N": 55.0, "Si": 40.0}, "how_its_cells_were_made": "Learned potentials (NEPs) cooled 6 melts of about 104 atoms (starting temperature 4000 K) at 8.8 to 35 K/ps, at the stated density. Of several coolings of each, the amorphous one of lowest energy was annealed by the learned potential PET-MAD. The amorphous ones were 6 from the NEP fitted to PBEsol. VASP, in r²SCAN+rVV10 without spin, then relaxed each glass's atoms at 0 K. Springs hindered gas molecules from forming while it was hot. The density is an input. So fast a quench leaves far more dangling bonds than a real film has, and the composition may really crystallise or unmix.", "cell": "Number 6 of 6. One cell's values scatter about the glass's.", "atoms_in_the_cell": {"H": 5, "N": 57, "Si": 41}, "structure": {"method": "A learned potential's quench, last relaxed in r²SCAN+rVV10 by our DFT code.", "cubic_cell_side_angstrom": 10.8, "positions_angstrom": {"H": [[5.7, 4.97, 5.67], [4.15, 6.55, 6.21], [0.08, 6.83, 0.43], [8.17, 4.99, 2.66], [6.77, 6.14, 8.01]], "N": [[2.19, 8.96, 5.01], [0.75, 9.42, 2.54], [9.86, 1.97, 4.5], [8.8, 0.1, 2.55], [1.97, 9.31, 10.54], [7.33, 2.66, 8.93], [6.0, 1.55, 6.32], [3.33, 6.52, 8.92], [8.61, 6.02, 4.98], [4.99, 9.76, 5.68], [3.66, 1.07, 0.49], [3.29, 8.99, 7.83], [8.28, 4.56, 10.22], [0.32, 6.69, 4.07], [0.77, 10.24, 8.07], [4.56, 5.85, 1.61], [1.63, 4.76, 8.73], [7.23, 8.55, 6.26], [4.54, 3.16, 2.55], [3.23, 10.45, 2.49], [7.81, 7.43, 0.09], [4.9, 7.1, 6.61], [9.99, 9.2, 0.71], [4.68, 1.8, 8.41], [6.86, 10.65, 7.83], [6.09, 0.64, 1.65], [5.95, 8.23, 8.99], [8.0, 10.64, 5.15], [2.6, 4.93, 3.64], [3.02, 7.61, 2.59], [2.15, 1.95, 8.99], [10.19, 8.63, 6.09], [7.52, 5.55, 7.69], [0.78, 0.83, 1.01], [8.64, 1.75, 0.51], [2.84, 0.63, 6.57], [6.95, 2.11, 3.77], [10.65, 3.4, 1.96], [0.11, 3.26, 10.31], [4.18, 2.77, 5.19], [8.98, 3.81, 6.85], [6.47, 4.34, 5.46], [0.37, 2.3, 7.34], [7.47, 9.9, 10.77], [5.6, 7.68, 3.8], [2.0, 2.2, 3.14], [1.56, 6.37, 6.22], [5.15, 8.8, 1.09], [2.01, 5.29, 0.78], [10.33, 6.0, 0.24], [6.4, 3.34, 0.99], [9.03, 8.38, 3.62], [8.93, 8.84, 8.66], [8.64, 5.8, 2.26], [0.83, 7.75, 8.41], [3.93, 3.81, 10.43], [0.52, 3.88, 4.94]], "Si": [[3.65, 2.11, 9.83], [6.38, 8.5, 10.72], [1.49, 0.97, 7.68], [4.59, 10.54, 1.36], [0.35, 2.83, 3.53], [4.17, 1.74, 6.66], [3.29, 9.76, 6.22], [2.36, 1.07, 1.8], [4.42, 7.7, 8.2], [5.65, 8.13, 5.4], [7.94, 5.03, 6.1], [8.78, 8.83, 10.41], [8.44, 1.05, 3.99], [10.45, 8.89, 7.78], [0.95, 3.17, 8.81], [8.66, 8.98, 5.24], [10.4, 2.11, 0.74], [1.3, 5.38, 4.76], [9.36, 6.65, 3.65], [6.52, 10.59, 6.11], [6.37, 1.49, 8.11], [0.8, 9.85, 0.79], [9.79, 9.45, 2.49], [0.4, 4.56, 0.67], [1.88, 9.1, 8.89], [1.75, 6.33, 7.96], [0.84, 7.81, 5.38], [2.87, 5.92, 2.18], [7.75, 0.33, 1.14], [10.25, 2.96, 6.01], [7.64, 3.02, 10.64], [3.28, 3.26, 3.72], [4.78, 7.53, 2.35], [8.13, 4.17, 8.47], [2.87, 5.14, 9.97], [7.27, 8.99, 8.02], [5.97, 2.78, 5.05], [2.31, 9.1, 3.21], [4.87, 4.18, 1.11], [6.01, 2.25, 2.3], [8.63, 5.96, 0.47]]}}, "density": {"method": "It's an input.", "g_per_cm3": 2.58}, "pressure": {"method": "The static pressure at that density, in r²SCAN+rVV10 by our DFT code.", "known_error": "It was within 1.5 GPa of VASP's in 19 films. It depends on the quench, and isn't a prediction of a deposited film's stress.", "caution": "Some of these results are doubtful; see the notes after them.", "gpa": -11.1, "notes_on_the_results": {"caution": ["At this density the quenched network is strongly stretched, so the values below aren't those of a film that is free of stress."]}}, "thermal_conductivity": {"method": "Calculated by the harmonic theory of Allen and Feldman, in r²SCAN+rVV10 without spin, by our plane-wave PAW DFT code. That relaxed the cell's atoms again at its volume, to 0.003 eV/Å, and found its force constants by perturbation theory, at 500 eV and the k-point (¼, ¼, ¼). They were interpolated to 4×4×4 wavevectors. The long-ranged forces of the Born charges are left out in this cell, where the filled and empty levels at that k-point, which may be a defect's, lie within 0.5 eV, and the levels there are smeared by 0.05 eV. A mode's diffusivity sums its couplings to the others by the heat flux, and we gave that sum's delta function a Gaussian's standard deviation of 1.8 meV, which is four spacings of the lower half of the modes. The modes have Bose–Einstein statistics, and the structure is frozen at every temperature. Anharmonicity, the long free paths of sound waves, any electrons' heat and a film's interfaces are left out.", "known_error": "It failed its check, and can read far too low. For 17 films of silicon nitride, silicon and carbon at room temperature, it gave a median 0.7 of the measured value, and 0.4 to 1.0 for eight in ten. It told them apart no better than one constant does. Hydrogenated silicon came out at a third of the measured value, and a bulk diamond-like carbon at under a tenth. Three carbon films read 0.8 to 1.5 at room temperature, and 0.4 to 0.9 at 100 K.", "cautions": ["Some of these results are doubtful; see the notes after them."], "at_300_k_w_per_m_k": 1.28, "along_x_y_and_z_at_300_k_w_per_m_k": [1.27, 1.2, 1.36], "by_temperature_w_per_m_k": {"100 K": 0.477, "150 K": 0.771, "200 K": 0.995, "250 K": 1.16, "300 K": 1.28, "400 K": 1.43, "500 K": 1.51, "600 K": 1.56}, "notes_on_the_results": {"cautions": ["In this cell, halving or doubling the Gaussian changes the value at 100 K by 18%."]}}, "run_times": ["r²SCAN+rVV10 relaxation, perturbation theory and Allen–Feldman sums in our DFT code (103 atoms): 850 s on 16 vCPUs (AMD EPYC)."]}